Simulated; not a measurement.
{"formula": "Zr2Ta3Fe", "space_group": "P6_3/mmc", "property": "optical response and colour of a metal", "method": {"name": "r²SCAN", "program": "dft", "known_error": "In our tests on 21 metals, its reflectance near 633 nm missed the measured one by 4 percentage points in the median, but by 19 to 28 in copper, TiN and AuAl₂, and in an earlier test by 38 in VN."}, "notes": ["The spectrum is that of independent particles, without local fields or spin–orbit coupling. The free electrons' damping isn't calculated, but taken as 0.1 eV. The transitions between bands are smeared by 0.1 eV, and their lifetimes, which would smooth peaks and dips, are left out.", "A reflectance is a flat surface's at normal incidence, and the colour is that of its mirror reflection in daylight. They and ε are means over polarisations. The film is free-standing and has that mean ε, and the sunlight is AM1.5G. The sphere is far smaller than the wavelength, and a value for a range is a mean over photon energy. The dip is the lowest clear local minimum from 390 to 750 nm, and its place is only rough.", "These are the figures of the magnetic order that is given, and can change much with that order. The plasma energy and colour can be far off if the moments are false.", "The lowest plasmon is taken as the first energy at which ε₁ rises through zero with an ε₂ under 2, or under 5 if that zero is sharp. The strongest peak of energy loss can lie far higher. Over 8 eV ε₁ often grazes zero, so the plasmon can be many eV wide, and another zero could have counted. Its energy hasn't been tested against measurement.", "The remaining notes are on the crystal's structure and ground state.", "r²SCAN puts the magnetic metals Cr, Fe and Co too low in energy beside many of their compounds, so one that has been made can seem unstable, most of all where that element is among its competing phases.", "r²SCAN can give a metal moments that are too large, or that the real one lacks, and can choose the wrong order."], "values": {"unscreened_plasma_energy_of_free_electrons_eV": 3.2, "least_unscreened_plasma_energy_over_polarisations_eV": 3.11, "polarisation_of_plasmon_and_onset": "none, as they are those of the mean ε", "lowest_plasmon_eV": 9.36, "interband_onset_eV": null, "reflectance_percent": {"450 nm": 52, "550 nm": 59, "633 nm": 61, "650 nm": 62}, "permittivity_at_633_nm": {"ε1": -3.6, "ε2": 27}, "dip_in_reflectance": {"wavelength_nm": 420, "reflectance_percent": 51}, "interband_ε2": {"0.5 eV": 77, "0.75 eV": 59, "1 eV": 49, "1.25 eV": 45, "1.5 eV": 36, "2 eV": 26, "3 eV": 17, "5 eV": 11}, "plasmonic_quality_−ε1/ε2_at_633_nm": 0.13, "colour_CIELAB": {"L*": 81, "a*": -1, "b*": 6, "C*": 6}, "sunlight_absorbed_by_an_opaque_piece_percent": 38, "daylight_through_a_10_nm_film_percent": 18, "width_of_hyperbolic_range_eV": 0.0, "absorption_of_a_small_sphere_in_water_um2_per_um3": {"400 to 700 nm": 13, "700 to 1350 nm": 3.6}, "mean_interband_ε2_from_800_to_2500_nm": 51}, "structure": {"cell": {"a": 5.623, "c": 8.221}, "sites": [["Zr", "4f", "1/3", "2/3", 0.0622], ["Ta", "6h", 0.8339, 0.6678, 0.25], ["Fe", "2a", 0, 0, 0]], "relaxed_in": "r²SCAN", "starting_structure": "a calculated one from the Alexandria database"}, "ground_state": {"method": "r²SCAN", "program": "dft", "energy_above_hull_meV_per_atom": 23, "magnetic_order": "ferrimagnetic"}, "notes_on_the_results": {"notes": ["The free electrons' plasma energy is 3.20 eV (3.2 across c and 3.1 along c). The mean ε₁ first rises through zero at 0.60 eV, but with an ε₂ of 73 that is too damped to count as a plasmon. The lowest zero that is sharp, or has little loss, is the plasmon at 9.36 eV.", "The mean ε₂ of the transitions between bands is already over 1 at 0.3 eV, the lowest energy that is looked at, so no onset is given. A clear window, in which it stays under 1 just above the plasmon, is looked for only where the plasmon lies under 5 eV.", "The absorption of a small sphere of it in water has no strong, clear peak between 0.5 and 5 eV, but rises to 47 μm² per μm³ by 5 eV. The sphere's plasmon needs ε₁ near −3.5 and a small ε₂.", "From 1.26 eV to 1.79 eV, ε₁ is negative for one polarisation and positive for another, and that is the widest of several such stretches. But to count as hyperbolic it has to be larger in size than ε₂ in both, and no such range is 0.05 eV wide. Within that stretch it comes nearest at 1.44 eV, where ε is −3.4 + 37i across c and 4.3 + 38i along c."]}, "run_times": {"this_property": ["r²SCAN single point with independent-particle optics (12 atoms, 864 k-points, 208 bands, k·p interpolation between the k-points, spin-polarised): 1.8 min on 16 vCPUs (AMD EPYC)."]}}